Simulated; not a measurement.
{"formula": "BaCa3Br8", "space_group": "R-3m", "property": "spin–orbit splittings at the band edges", "method": {"name": "r²SCAN with spin–orbit coupling", "program": "dft", "known_error": "In our tests on 11 semiconductors with no atom heavier than tellurium, r²SCAN's split-off energies were typically 5% under the measured ones (in Carrier and Wei, arXiv:cond-mat/0403409), while its gaps are usually too narrow, and its spin splittings have had only one test against measurement (Sakano et al., arXiv:1205.3005)."}, "notes": ["The bands, and so the gap, were made self-consistent with spin–orbit coupling, with no atom moved.", "The crystal has an inversion, which with time reversal keeps every level twofold, so no band's spins are split.", "The remaining notes are on the crystal's structure and ground state.", "The gap of a halide in r²SCAN+rVV10 is typically 25 to 35% too narrow, by our tests."], "values": {"r²SCAN_gap_without_the_coupling_eV": 4.79, "r²SCAN_gap_with_the_coupling_eV": 4.71, "valence_top_at": "Γ", "conduction_bottom_at": "Γ", "valence_spin_splitting_meV": 0, "valence_spin_splitting_coefficient_α_eV_Å": 0, "conduction_spin_splitting_meV": 0, "conduction_spin_splitting_coefficient_α_eV_Å": 0}, "structure": {"cell": {"a": 8.888, "c": 18.069}, "sites": [["Ba", "3a", 0, 0, 0], ["Ca", "9e", 0.5, 0, 0], ["Br", "6c", 0, 0, 0.248], ["Br", "18h", 0.1526, 0.8474, 0.5829]], "relaxed_in": "r²SCAN+rVV10", "starting_structure": "a calculated one from the Alexandria database"}, "ground_state": {"method": "r²SCAN+rVV10", "program": "dft", "energy_above_hull_meV_per_atom": 55, "magnetic_order": "none"}, "notes_on_the_results": {"notes": ["Without the coupling, neither edge is a threefold level that lies clear of the other bands, so no split-off energy is given."]}, "run_times": {"this_property": ["r²SCAN single point, 2 runs (12 atoms): 10 s (3×3×3 k-mesh) and 19 s (98 k-points) on 4 vCPUs (Intel Xeon).", "r²SCAN single point with band energies, 2 runs (12 atoms, 3×3×3 k-mesh): 11 s (bands at 3 k-points) and 27 s (bands at 42 k-points) on 4 vCPUs (Intel Xeon).", "r²SCAN+SOC single point with band energies (12 atoms, 3×3×3 k-mesh, with a search for the band edges over many further k-points): 6 s on 16 vCPUs (AMD EPYC).", "Together these used 6.1 vCPU-minutes."]}}